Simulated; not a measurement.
{"formula": "Gd3NbO7", "space_group": "Pnma", "property": "Mössbauer parameters", "of": {"nucleus": "155Gd"}, "method": {"name": "r²SCAN", "program": "dft", "known_error": "In our tests its isomer shifts missed 17 measured ones by 0.02 mm/s on average, of a range of 0.7."}, "notes": ["The parameters are for atoms at rest. Velocities are for the γ ray of 86.5 keV. The coupling is eQVzz, for the ground level's tabulated quadrupole moment Q of +1270 mb (Stone, IAEA, INDC(NDS)-0833, 2021). A site's number counts its element's sites in the structure's order.", "The isomer shift is against a source in SmPd₃, from the density at the nucleus by a straight line that is fitted to the measured shifts of 17 sites. Thirteen of those sites are in closely related silicides, and none is in an oxide. In our tests on three metals, Vzz was 0.4 to 1.6 times the measured one.", "Spin–orbit coupling is left out, which can move the gradients at and beside Gd. In our tests it moved some heavy elements' by next to nothing, and Bi's in Bi₂Se₃ by over half.", "The gradients are those of the magnetic state, whose order, uneven filling of the orbitals or slight distortion can give a site a gradient or an asymmetry that the structure's symmetry forbids.", "Where the asymmetry is near 1, the signs and Vzz's axis say little.", "The remaining notes are on the crystal's structure and ground state.", "In a wide-gap oxide of Ti, V, Nb, Ta, Mo or W, the gap in r²SCAN is typically 0 to 15% below the measured edge of absorption, by our tests.", "r²SCAN can choose the wrong magnetic order, or give one to a crystal that really has none."], "caution": "The crystal's structure or ground state is in some doubt; see the notes after the results.", "values": {"sites": {"Gd1": {"isomer_shift_mm_per_s": 0.56, "quadrupole_coupling_mm_per_s": 10.11, "Vzz_1e21_V_per_m2": 23.0, "asymmetry": 0.48, "Vzz_axis": "at 35° to its shortest bond (to O)"}, "Gd2": {"isomer_shift_mm_per_s": 0.53, "quadrupole_coupling_mm_per_s": 7.65, "Vzz_1e21_V_per_m2": 17.4, "asymmetry": 0.94, "Vzz_axis": "at 68° to its shortest bond (to O)"}}, "mean_isomer_shift_mm_per_s": 0.54}, "structure": {"cell": {"a": 7.479, "b": 10.679, "c": 7.543}, "sites": [["Gd", "4c", 0.0138, 0.25, 0.2066], ["Gd", "8d", 0.2495, 0.5227, 0.0399], ["Nb", "4c", 0.0037, 0.25, 0.7471], ["O", "4c", 0.2479, 0.25, 0.6652], ["O", "8d", 0.0376, 0.126, 0.9521], ["O", "8d", 0.0431, 0.6121, 0.4087], ["O", "8d", 0.2428, 0.6169, 0.7706]], "relaxed_in": "r²SCAN", "starting_structure": "a calculated one from the Materials Project"}, "ground_state": {"method": "r²SCAN", "program": "dft", "energy_above_hull_meV_per_atom": 6, "magnetic_order": "antiferromagnetic", "kind_of_order_is_decided_in_this_method": false}, "notes_on_the_results": {"notes": ["No hyperfine field is given, since in our tests at Eu and Gd its contact part was 3 to 8 times the whole measured field.", "The remaining notes are on the crystal's structure and ground state.", "The crystal lies 6 meV per atom above another structure of this formula, one from the Materials Project in space group C222_1.", "The magnetic order is undecided, since the lowest states are too close to rank with confidence.", "The gap depends on the order: in r²SCAN and on the same k-points, another state, with a net moment of 7.0 μB per formula unit, has a gap that is 0.12 eV narrower."]}, "run_times": {"this_property": ["r²SCAN single point with electric field gradients (44 atoms, 72 k-points, spin-polarised): 2.3 min on 16 vCPUs (AMD EPYC)."]}}